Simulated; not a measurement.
{"formula": "CrRhPt", "space_group": "C2/m", "property": "magnetic moments under pressure", "method": {"name": "r²SCAN, from cells of slightly less and more volume with the shape and atoms relaxed, at 0 K", "program": "dft", "known_error": "In our tests of r²SCAN on three strongly magnetic metals, the net moment's fall with pressure was within 12% of the measured one in two of them, but three times too small in YFe₂, and in 29 crystals whose d ln m/d ln V was 1 or more, another meta-GGA found no magnetic order in half, and typically differed by a factor of two in the rest."}, "notes": ["r²SCAN can give V, Cr or Mn moments that are too large, or that the real metal lacks, and may then make it far too soft. In one test, on ten metals in which a third or more of the atoms were of those elements and had at least 1 μB, three bulk moduli were 24 to 43% below the measured ones, and the rest within 18%.", "The values leave out spin–orbit coupling.", "The remaining notes are on the crystal's structure and ground state.", "r²SCAN puts the magnetic metals Cr, Fe and Co too low in energy beside many of their compounds, so one that has been made can seem unstable, most of all where that element is among its competing phases.", "r²SCAN can give a metal moments that are too large, or that the real one lacks, and can choose the wrong order.", "r²SCAN's large moments on Cr made several metals' volumes over 5% too large in our tests."], "caution": "The crystal's structure or ground state is in some doubt; see the notes after the results.", "structure": {"cell": {"a": 11.694, "b": 2.713, "c": 5.431, "beta": 103.44}, "sites": [["Cr", "4i", 0.0005, 0, 0.2589], ["Rh", "4i", 0.3395, 0, 0.4204], ["Pt", "4i", 0.341, 0, 0.9191]], "relaxed_in": "r²SCAN", "starting_structure": "a calculated one from the Alexandria database"}, "values": {"log_moment_slope_with_log_volume": 1.6, "hydrostatic_bulk_modulus_GPa": 220}, "ground_state": {"method": "r²SCAN", "program": "dft", "energy_above_hull_meV_per_atom": 33, "magnetic_order": "antiferromagnetic"}, "notes_on_the_results": {"notes": ["With 2% less and more volume (steps of 0.02 in ln V), and the shape and atoms relaxed, in the same magnetic order, the pressure changes by +4.63 and −4.16 GPa, which is a bulk modulus of 220 GPa. Each 1% of volume changes a by 0.35%, b by 0.32% and c by 0.33%, and the angles too.", "The integral of the spin density's size, which is 1.04 μB per atom, changes by −3.24% when squeezed and by +3.16% when stretched, so d ln m/d ln V is 1.60.", "The remaining notes are on the crystal's structure and ground state.", "Another structure of this formula, one from our own calculations in space group Cmcm, lies 14 meV per atom below the crystal."]}, "run_times": {"this_property": ["r²SCAN relaxation in a fixed cell, 11 runs (12 atoms, 486 k-points, spin-polarised): from 28 s (2 steps) to 2.0 min (1 step) on 16 vCPUs, summing to 10 min."]}}